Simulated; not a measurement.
{"formula": "TiCuGe", "space_group": "Pnma", "property": "phonon spectrum", "method": {"name": "harmonic phonons by finite displacements in r²SCAN", "program": "The DFT code for the forces and phonopy 4.13 for the interpolation, with our own scripts for the force constants and sums", "known_error": "In our tests on crystals that r²SCAN makes metals without moments, the entropy at 298 K was typically 2% from the measured one and at worst 13% too low (13 crystals), the highest optical frequency at Γ, without any longitudinal shift, typically 4% and at worst 14% (14), and the zone's boundary wasn't tested."}, "notes": ["The force constants are from frozen waves at 9 distinct wavevectors, on a superlattice that is at least 14 Å across.", "The electrons are smeared by 0.15 eV, which weakens any anomaly that comes from the Fermi surface.", "The sums over the modes are given whether or not the crystal survives to each temperature, and leave out anharmonicity, thermal expansion and the electrons' part.", "The k-points can move a metal's low modes far: in our tests a denser mesh raised one by half in one metal, and made a large imaginary one real in another.", "An instability that the Fermi surface causes between the calculated wavevectors could be missed, as could a weak one to a uniform strain.", "The Debye temperature is that of a Debye spectrum with the same mean frequency, and can lie far from the usual one, which rests on the sound waves.", "The dispersion's lines are in the reciprocal axes of the conventional cell, and run from Γ up to the wave that doubles the primitive cell. A point with * is interpolated, which is least sure for the lowest branches, and can make a real mode imaginary.", "Wavevectors q are in the reciprocal axes of the conventional cell.", "The remaining notes are on the crystal's structure and ground state.", "A real form can lie above another if it is made at high pressure or temperature. DFT can also misrank two forms, as r²SCAN puts rutile above anatase, and hcp Co above bcc."], "structure": {"cell": {"a": 6.263, "b": 3.799, "c": 7.246}, "sites": [["Ti", "4c", 0.0212, 0.25, 0.1847], ["Cu", "4c", 0.1526, 0.25, 0.5672], ["Ge", "4c", 0.2632, 0.25, 0.8832]], "relaxed_in": "r²SCAN", "starting_structure": "a calculated one from the Materials Project"}, "values": {"has_imaginary_modes": false, "highest_frequency_cm-1": 289, "optical_frequencies_at_gamma_cm-1": [76, 106, 110, 112, 112, 117, 119, 148, 170, 177, 181, 185, 190, 190, 203, 211, 216, 221, 222, 228, 232, 234, 236, 243, 259, 261, 263, 265, 269, 269, 272, 274, 288], "frequencies_at_zone_boundary_cm-1": {"q = (0, 0, 1/2)": [61, 61, 74, 74, 115, 115, 119, 119, 128, 128, 131, 131, 174, 174, 186, 186, 189, 189, 206, 206, 221, 221, 231, 231, 250, 250, 255, 255, 260, 260, 263, 263, 276, 276, 281, 281], "q = (1/2, 0, 0)": [61, 61, 83, 83, 106, 106, 109, 109, 127, 127, 163, 163, 165, 165, 192, 192, 194, 194, 198, 198, 214, 214, 228, 228, 243, 243, 255, 255, 261, 261, 265, 265, 276, 276, 279, 279], "q = (0, 1/2, 0)": [80, 80, 105, 105, 115, 115, 121, 121, 148, 148, 160, 160, 161, 161, 171, 171, 184, 184, 205, 205, 208, 208, 227, 227, 233, 233, 250, 250, 262, 262, 269, 269, 277, 277, 289, 289], "q = (0, 1/2, 1/2)": [80, 80, 91, 91, 119, 119, 126, 126, 143, 143, 160, 160, 170, 170, 170, 170, 190, 190, 203, 203, 209, 209, 227, 227, 237, 237, 243, 243, 267, 267, 268, 268, 279, 279, 288, 288], "q = (1/2, 1/2, 0)": [83, 83, 83, 83, 113, 113, 113, 113, 160, 160, 160, 160, 168, 168, 168, 168, 197, 197, 197, 197, 213, 213, 213, 213, 242, 242, 242, 242, 264, 264, 264, 264, 286, 286, 286, 286], "q = (1/2, 1/2, 1/2)": [86, 86, 86, 86, 110, 110, 110, 110, 159, 159, 159, 159, 177, 177, 177, 177, 195, 195, 195, 195, 209, 209, 209, 209, 245, 245, 245, 245, 263, 263, 263, 263, 286, 286, 286, 286], "q = (1/2, 0, 1/2)": [90, 90, 95, 95, 99, 99, 102, 102, 132, 132, 158, 158, 166, 166, 175, 175, 203, 203, 204, 204, 212, 212, 215, 215, 249, 249, 253, 253, 270, 270, 272, 272, 274, 274, 275, 275]}, "dispersion_cm-1": {"(ζ, 0, 0)": {"ζ = 0": [0, 0, 0, 76, 106, 110, 111, 112, 117, 119, 148, 170, 177, 181, 185, 190, 190, 203, 211, 216, 221, 222, 228, 232, 234, 236, 243, 259, 261, 263, 265, 269, 269, 272, 274, 288], "ζ = 1/4*": [35, 44, 67, 79, 106, 106, 109, 112, 113, 126, 150, 166, 179, 182, 186, 187, 191, 201, 207, 208, 210, 221, 223, 233, 238, 240, 252, 256, 261, 264, 264, 268, 270, 274, 275, 286], "ζ = 1/2": [61, 61, 83, 83, 106, 106, 109, 109, 127, 127, 163, 163, 165, 165, 192, 192, 194, 194, 198, 198, 214, 214, 228, 228, 243, 243, 255, 255, 261, 261, 265, 265, 276, 276, 279, 279]}, "(0, ζ, 0)": {"ζ = 0": [0, 0, 0, 76, 106, 110, 111, 112, 117, 119, 148, 170, 177, 181, 185, 190, 190, 203, 211, 216, 221, 222, 228, 232, 234, 236, 243, 259, 261, 263, 265, 269, 269, 272, 274, 288], "ζ = 1/4*": [64, 71, 71, 110, 110, 111, 112, 117, 125, 133, 149, 163, 164, 171, 174, 186, 193, 195, 205, 205, 207, 221, 221, 223, 238, 247, 247, 251, 253, 259, 264, 271, 279, 280, 282, 286], "ζ = 1/2": [80, 80, 105, 105, 115, 115, 121, 121, 148, 148, 160, 160, 161, 161, 171, 171, 184, 184, 205, 205, 208, 208, 227, 227, 233, 233, 250, 250, 262, 262, 269, 269, 277, 277, 289, 289]}, "(0, 0, ζ)": {"ζ = 0": [0, 0, 0, 76, 106, 110, 111, 112, 117, 119, 148, 170, 177, 181, 185, 190, 190, 203, 211, 216, 221, 222, 228, 232, 234, 236, 243, 259, 261, 263, 265, 269, 269, 272, 274, 288], "ζ = 1/4*": [32, 40, 67, 79, 96, 108, 113, 116, 118, 124, 144, 170, 171, 180, 182, 186, 186, 199, 210, 210, 218, 221, 222, 238, 243, 245, 247, 258, 260, 261, 263, 269, 272, 274, 275, 286], "ζ = 1/2": [61, 61, 74, 74, 115, 115, 119, 119, 128, 128, 131, 131, 174, 174, 186, 186, 189, 189, 206, 206, 221, 221, 231, 231, 250, 250, 255, 255, 260, 260, 263, 263, 276, 276, 281, 281]}}, "density_of_states": {"bin_width_cm-1": 20, "percent_of_modes": [0, 0, 1, 4, 6, 10, 5, 6, 10, 10, 11, 6, 11, 13, 7]}, "mean_frequency_cm-1": 191, "mean_frequency_by_element_cm-1": {"Ti": 210, "Cu": 168, "Ge": 195}, "debye_temperature_of_the_mean_frequency_K": 367, "widest_gap_cm-1": 0, "zero_point_energy_meV_per_atom": 35.5, "vibrational_free_energy_meV_per_atom": {"50 K": 35, "100 K": 33, "200 K": 17, "298 K": -9, "600 K": -131, "1000 K": -352}, "vibrational_entropy_J_per_K_mol_atoms": {"50 K": 2.1, "100 K": 8.5, "200 K": 20.9, "298 K": 29.8, "600 K": 46.5, "1000 K": 59.1}, "isochoric_heat_capacity_J_per_K_mol_atoms": {"50 K": 5.0, "100 K": 13.9, "200 K": 21.1, "298 K": 23.1, "600 K": 24.5, "1000 K": 24.8}, "isochoric_specific_heat_at_298_K_J_per_g_K": 0.376, "mean_on_site_force_constant_N_per_m": {"Ti": 132, "Cu": 120, "Ge": 186}, "rms_displacement_along_one_axis_at_298_K_Å": {"Ti": 0.074, "Cu": 0.085, "Ge": 0.074}, "rms_displacement_along_one_axis_at_0_K_Å": {"Ti": 0.043, "Cu": 0.043, "Ge": 0.038}, "rms_displacement_by_axis_at_298_K_Å": {"Ti": {"a": 0.071, "b": 0.075, "c": 0.076}, "Cu": {"a": 0.092, "b": 0.084, "c": 0.077}, "Ge": {"a": 0.075, "b": 0.068, "c": 0.078}}}, "ground_state": {"method": "r²SCAN", "program": "dft", "energy_above_hull_meV_per_atom": 22, "magnetic_order": "none"}, "notes_on_the_results": {"notes": ["The zone's boundary is listed only where a wave doubles the cell. The softest mode there has 42% of its kinetic energy on Cu, 38% on Ge and 19% on Ti, and moves the atoms mostly along a. Cu moves furthest.", "The spectrum has no gap wider than 6 cm⁻¹.", "The remaining notes are on the crystal's structure and ground state.", "The crystal lies 22 meV per atom above another structure of this formula, one built by analogy with a form of HfCuGe, in space group I4/mmm."]}, "run_times": {"this_property": ["r²SCAN single point (12 atoms, 512 k-points): 79 s on 4 vCPUs (Intel Xeon).", "r²SCAN single point, 68 runs: from 27 s (12 atoms, 512 k-points) to 10 min (48 atoms, 128 k-points) on 16 vCPUs, summing to 2.8 h.", "phonopy, phonon spectrum and thermal properties from given force constants (12 atoms): 1 s on 4 vCPUs (AMD EPYC).", "phonopy, phonon density of states from given force constants (12 atoms): 1 s on 4 vCPUs (AMD EPYC).", "phonopy, phonon dispersion from given force constants (12 atoms): 2 s on 4 vCPUs (AMD EPYC).", "Together these used 45 vCPU-hours."]}}